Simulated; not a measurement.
{"formula": "Rh2TeSeBr2", "space_group": "Cm", "property": "effective masses", "method": {"name": "r²SCAN+rVV10 without spin–orbit coupling or phonons, as the bare bands' conductivity masses, averaged over each edge's carriers at 300 K", "program": "The DFT code and BoltzTraP2 26.3.1", "known_error": "We have no test on the edges of a gap that may lie between d levels, whose masses depend strongly on the functional."}, "notes": ["The layers lie in the bc plane.", "A carrier's mass is the harmonic mean over directions.", "The distance to the next band is the least at one k-point, among the states within 0.1 eV of the edge.", "Spin–orbit coupling on its heavy atoms can change the masses markedly.", "Coordinates of k are in the reciprocal axes of the conventional cell."], "caution": "Some of these results are doubtful; see the notes after them.", "structure": {"cell": {"a": 13.274, "b": 3.641, "c": 6.663, "beta": 117.08}, "sites": [["Rh", "2a", 0, 0, 0], ["Rh", "2a", 0.4974, 0, 0.4854], ["Te", "2a", 0.6173, 0, 0.2741], ["Se", "2a", 0.8984, 0, 0.2261], ["Br", "2a", 0.1178, 0, 0.7797], ["Br", "2a", 0.3704, 0, 0.7013]], "relaxed_in": "r²SCAN+rVV10", "starting_structure": "a calculated one from the Open Quantum Materials Database"}, "values": {"electron_mass_mₑ": 0.48, "electron_masses_by_direction_mₑ": {"at 13° from c": 0.29, "along b": 0.57, "at 13° from the normal to the bc plane": 1.1}, "electron_mass_within_layers_mₑ": 0.39, "electron_density_of_states_mass_mₑ": 0.84, "effective_density_of_conduction_states_at_300_K_per_cm3": 1.9e+19, "conduction_bottom_at": "zone-boundary point k = (1, 0, −0.5)", "distance_to_the_next_conduction_band_eV": 0.41, "hole_mass_mₑ": 1.4, "hole_masses_by_direction_mₑ": {"at 12° from a": 0.8, "along b": 2.1, "at 12° from the normal to the ab plane": 2.5}, "hole_mass_within_layers_mₑ": 1.6, "hole_density_of_states_mass_mₑ": 2.5, "effective_density_of_valence_states_at_300_K_per_cm3": 9.7e+19, "valence_top_at": "near k = (1, 0, −0.4)", "distance_to_the_next_valence_band_eV": 0.26}, "ground_state": {"method": "r²SCAN+rVV10", "program": "dft", "energy_above_hull_meV_per_atom": 11, "magnetic_order": "none"}, "notes_on_the_results": {"notes": ["The gap of these bands, 0.81 eV, is well under HSE06's with spin–orbit coupling, 1.51, but HSE06 can overstate the gaps of such compounds, so either may be the nearer.", "The remaining notes are on the crystal's structure and ground state.", "In our tests on compounds of Rh, Ir, Pd, Pt or Au with oxygen or a halogen, so narrow a gap in r²SCAN+rVV10 was typically 45 to 65% narrower than HSE06's, which may itself be too wide."]}, "run_times": {"this_property": ["r²SCAN+rVV10 single point with band energies, 5 runs (6 atoms, 200 k-points): from 7 s (bands at 112 k-points) to 17 s (bands at 257 k-points) on 16 vCPUs, summing to 51 s.", "r²SCAN+rVV10 single point with band energies (6 atoms, 200 k-points, bands at 1 k-point): 17 s on 4 vCPUs (Intel Xeon).", "BoltzTraP2, band interpolation and Boltzmann transport (6 atoms, 4 bands, 620 irreducible k-points): 8 s on 4 vCPUs (AMD EPYC).", "Together these used 15 vCPU-minutes."]}}